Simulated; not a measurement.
{"formula": "La6MgFe2", "space_group": "Immm", "property": "plasma frequency and Fermi velocity", "method": {"name": "r²SCAN", "program": "The DFT code and BoltzTraP2 26.3.1", "known_error": "In our tests on 28 metals, its plasma frequencies missed the measured ones by 13% in the median and were mostly too high, most of all in the magnets Fe and FeSn, at 1.7 and 2.6 times the measured."}, "notes": ["BoltzTraP2 interpolated the bands from 1136 irreducible k-points. The sums over the Fermi surface are at 300 K, without spin–orbit coupling. The plasma frequency is Drude's, unscreened. All electrons are taken to have one mean free path λ, which isn't calculated. Correlations that make electrons heavier are left out.", "These are the figures of the magnetic order that is given, and can change much with that order.", "The remaining notes are on the crystal's structure and ground state.", "r²SCAN puts the magnetic metals Cr, Fe and Co too low in energy beside many of their compounds, so one that has been made can seem unstable, most of all where that element is among its competing phases.", "r²SCAN can give a metal moments that are too large, or that the real one lacks, and can choose the wrong order."], "structure": {"cell": {"a": 10.21, "b": 10.104, "c": 10.748}, "sites": [["La", "8l", 0, 0.213, 0.2296], ["La", "8m", 0.3025, 0, 0.3119], ["La", "8n", 0.2856, 0.1843, 0], ["Mg", "2a", 0, 0, 0], ["Mg", "2c", 0.5, 0.5, 0], ["Fe", "4g", 0, 0.3803, 0], ["Fe", "4j", 0.5, 0, 0.1076]], "relaxed_in": "r²SCAN", "starting_structure": "a calculated one from the Alexandria database"}, "values": {"plasma_frequency_eV": 1.83, "rms_fermi_velocity_1e5_m_per_s": 2.13, "resistivity_times_mean_free_path_1e-16_ohm_m2": 34.2, "lowest_plasma_frequency_eV": 1.62, "highest_plasma_frequency_eV": 2.14, "resistivity_times_mean_free_path_along_best_axis_1e-16_ohm_m2": 25.7, "resistivity_times_mean_free_path_along_worst_axis_1e-16_ohm_m2": 42.3, "spin_polarisation_of_current_percent": 14}, "ground_state": {"method": "r²SCAN", "program": "dft", "energy_above_hull_meV_per_atom": 103, "magnetic_order": "ferrimagnetic"}, "notes_on_the_results": {"notes": ["The plasma frequency is 2.14 eV along a, 1.69 along c and 1.62 along b, with a root mean square of 1.83.", "The resistivity times λ is 25.7 × 10⁻¹⁶ Ω m² along a, 39.9 along c and 42.3 along b, with a harmonic mean of 34.2.", "The mean plasma frequency is 1.38 eV for the majority spin and 1.20 eV for the minority spin, which add in squares. In these sums the two spins have 0.44 and 0.43 states per eV and atom, with root-mean-square velocities of 2.26 and 1.99 × 10⁵ m/s. With one relaxation time, the current's spin polarisation is 14%, in favour of the majority spin."]}, "run_times": {"this_property": ["r²SCAN single point with band energies, 11 runs (18 atoms, 192 k-points, spin-polarised): from 2.3 min (bands at 74 k-points) to 8.7 min (bands at 379 k-points) on 16 vCPUs (Intel Xeon), summing to 71 min.", "BoltzTraP2, band interpolation and Boltzmann transport, 5 runs (18 atoms): from 5 s (22 bands, 38 irreducible k-points) to 13 s (25 bands, 1,136 irreducible k-points) on 4 vCPUs, summing to 34 s.", "Together these used 19 vCPU-hours."]}}